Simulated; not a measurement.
{"formula": "TlBaTeBr", "space_group": "R-3m", "property": "orbital make-up of the electronic states", "method": {"name": "r²SCAN+rVV10, with Löwdin's projections of the states", "program": "our DFT code", "known_error": "In our tests on 61 crystals, our DFT code and VASP agreed within 0.05 eV on a centre and 1 point on a share nine times in ten, but another choice of orbitals often changes a share by 10 to 60% of itself, and typically moves a centre by 0.1 eV, or by 0.3 for an early metal's d and 0.7 for a metal's p."}, "notes": ["Our DFT code projects the states on free atoms' orbitals, made orthogonal by Löwdin's method, and our own script averages over energy, so counts and shares are approximate.", "A shell's centre is the mean energy of the middle 80% of its filled states, over all its element's atoms, and its marks are the means around their 10% and 90% points. Its count includes its share of the bonds, so a formally empty shell has one too.", "Energies are from the valence-band top, and states are counted down to −17 eV. A shell may have gaps between its marks, so its centre is a mean and needn't be a level. Weight in a distant band can pull a mark far out, and the centre too.", "The shares of the highest filled and the lowest empty state are means over any states that are degenerate with them. Those within 0.3 eV can differ, since a flatter band nearby can outweigh that state.", "The rest of the states lies in shells that aren't named, such as most elements' outer s, or in no orbital, as between the atoms. Most metals' empty p shells aren't projected on, so their neighbours' counts and shares take in part of that weight.", "The empty d shell of Ba is projected on for the shares, and not for the counts.", "The d shell of Ba is wide enough to take in part of the neighbours' states, so its weight in the filled states can be too high.", "These states are calculated without spin–orbit coupling, which would split Ba 5p, Br 4p, Te 5p and Tl 6p.", "The remaining notes are on the crystal's structure and ground state.", "Without spin–orbit coupling, the gap in r²SCAN+rVV10 of a halide of Tl or Pb is typically about 10% too narrow.", "With spin–orbit coupling a gap in r²SCAN+rVV10 is usually too narrow, so it needn't be nearer the real one than the gap without."], "structure": {"cell": {"a": 5.032, "c": 43.549}, "sites": [["Tl", "6c", 0, 0, 0.1944], ["Ba", "6c", 0, 0, 0.3893], ["Te", "6c", 0, 0, 0.1017], ["Br", "6c", 0, 0, 0.3081]], "relaxed_in": "r²SCAN+rVV10", "starting_structure": "a calculated one from the Alexandria database"}, "values": {"filled_shells": {"Tl 6s": {"electrons_per_atom": 1.9, "centre_eV": -4.55, "lower_mark_eV": -5.7, "upper_mark_eV": -0.5}, "Tl 6p": {"electrons_per_atom": 1.1, "centre_eV": null, "lower_mark_eV": null, "upper_mark_eV": -0.6}, "Ba 5p": {"electrons_per_atom": 6.0, "centre_eV": -12.74, "lower_mark_eV": -12.9, "upper_mark_eV": -12.4}, "Te 5s": {"electrons_per_atom": 1.8, "centre_eV": -9.57, "lower_mark_eV": -10.5, "upper_mark_eV": -8.6}, "Te 5p": {"electrons_per_atom": 4.9, "centre_eV": -0.97, "lower_mark_eV": -2.9, "upper_mark_eV": -0.2}, "Br 4p": {"electrons_per_atom": 5.8, "centre_eV": -2.95, "lower_mark_eV": -3.6, "upper_mark_eV": -2.3}}, "shares_within_0.3_eV_of_the_valence_band_top_percent": {"Te 5p": 67, "Tl 6s": 12, "Ba 5d": 10, "Br 4p": 4, "Tl 6p": 3, "Te 5s": 1, "the rest": 3}, "shares_within_0.3_eV_of_the_conduction_band_bottom_percent": {"Tl 6p": 61, "Te 5p": 17, "Ba 5d": 7, "Te 5s": 5, "Tl 6s": 3, "the rest": 7}, "shares_of_the_highest_filled_state_percent": {"Te 5p": 68, "Br 4p": 9, "Tl 6s": 8, "Ba 5d": 6, "Te 5s": 2, "Tl 6p": 1, "the rest": 6}, "shares_of_the_lowest_empty_state_percent": {"Tl 6p": 56, "Te 5p": 17, "Ba 5d": 9, "Te 5s": 9, "Tl 6s": 2, "the rest": 7}}, "ground_state": {"method": "r²SCAN+rVV10", "program": "our DFT code", "energy_above_hull_meV_per_atom": 70, "magnetic_order": "none"}, "notes_on_the_results": {"notes": ["Part of Tl 6p lies far down, among the s bands, which pull its lower mark down to −9.4 eV, and can pull its centre too, which comes out at −2.51 eV, so neither is given as a value.", "The highest energy at which Ba 5p holds most of the states is −12.43 eV, and the next band begins 1.40 eV above that."]}, "run_times": {"this_property": ["Our DFT code, r²SCAN+rVV10 single point with density of states, 2 runs (8 atoms, 6×6×6 k-mesh, 13×13×13 k-mesh for the density of states): 41 s each on 16 vCPUs (Intel Xeon).", "Of these, the runs added for the analysis of the shells (methods run: r²SCAN+rVV10) used 11 vCPU-minutes.", "Of these, the runs added for the analysis of the band edges (methods run: r²SCAN+rVV10) used 11 vCPU-minutes.", "A calculation may also rest on runs that weren't added for it."]}}